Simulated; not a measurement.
{"material": "VAu₂ on AlAs(001)", "family": "metallic compounds on III–V and II–VI semiconductors", "design": {"semiconductor": "AlAs", "face": "(001)", "contact": "VAu2"}, "method": "Our DFT code. The contact is strained by up to 7% to fit the semiconductor's face, in up to eight orientations. For each, the learned potential PET-MAD searches where the two crystals end and how their outer atoms lie. Cells are ranked by its interface energy plus its energy for straining 1 nm of the contact. The lowest four, of those within 0.4 J/m² of the lowest, are relaxed in r²SCAN with PAW at 480 eV. Each alternates semiconductor and contact, with no vacuum and two interfaces, which are searched separately. Unless the face is polar, its barrier is the mean of the two. The electrostatic potential in the semiconductor's middle places the bulk's HSE06 band edges against r²SCAN's Fermi level, and the result is the mean over the cells. A cell's k-mesh is shifted to leave out the zone's centre and its other high-symmetry points, so that r²SCAN's narrow gap holds the Fermi level back less. VASP supplied the edges' small steps from the k-mesh to the true extrema, and the valence edge's rise by spin–orbit coupling.", "check_against_measurements": {"summary": "This method failed its comparison with measurements on such contacts. Against 47 published barriers of cleanly laid contacts on III–V crystals, nearly all pure metals and two on an antimony-covered face, it was 0.30 eV off (root mean square), and 0.19 eV too low on average. The difference between two contacts on one crystal was 0.22 eV off, which is worse than the 0.17 eV of predicting none, though the difference between two semiconductors under one metal did beat that. These compounds, the ordered alloys and interface energies are unchecked. So these values are this method's, and aren't known to be a real contact's.", "properties": {}}, "no_result": "3 of its 4 cells gave no result, as their electrons didn't reach self-consistency, their distances or energies were impossible, or their runs were lost.", "run_times": ["structure search with the learned potential PET-MAD, 4 runs (144 to 192 atoms): 699 to 1,170 s each on 16 vCPUs (AMD EPYC).", "r²SCAN relaxation in our DFT code, 4 runs (144 to 192 atoms): 483 to 1,587 s each on 16 vCPUs (AMD EPYC, Intel Xeon).", "r²SCAN single point in our DFT code (151 atoms): 1,071 s on 16 vCPUs (AMD EPYC)."]}